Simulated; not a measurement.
{"formula": "KNaGeO3", "space_group": "Pna2_1", "property": "band gap", "method": {"name": "HSE06, without phonons or spin–orbit coupling, but for the values that name the coupling", "program": "dft"}, "structure": {"cell": {"a": 6.89, "b": 10.643, "c": 4.765}, "sites": [["K", "4a", 0.1153, 0.2351, 0], ["Na", "4a", 0.1221, 0.9175, 0.0165], ["Ge", "4a", 0.1296, 0.5501, 0.9772], ["O", "4a", 0.0839, 0.531, 0.6031], ["O", "4a", 0.1341, 0.7078, 0.0444], ["O", "4a", 0.1633, 0.9614, 0.5352]], "relaxed_in": "r²SCAN", "starting_structure": "a calculated one from the Materials Project"}, "values": {"band_gap_eV": 5.01, "gap_type": "direct", "valence_top_at": "Γ", "conduction_bottom_at": "Γ", "least_direct_gap_eV": 5.01, "band_gap_with_spin_orbit_eV": 5.01}, "ground_state": {"method": "r²SCAN", "program": "dft", "energy_above_hull_meV_per_atom": 0, "band_gap_eV": 3.93, "magnetic_order": "none"}, "notes_on_the_results": {"notes": ["Spin–orbit coupling doesn't change the gap in r²SCAN on this structure, and so is taken not to change HSE06's."], "on_the_method": {"known_error": "In our tests on crystals other than halides to which it gave 4 to 6 eV, HSE06 missed 14 measured band gaps by 0.4 eV on average, nearly always too narrow, and 28 edges of absorption by as much, either way."}}, "run_times": {"this_property": ["HSE06 single point with band energies (24 atoms, 16 k-points, bands at 4 k-points): 68 s on 16 vCPUs (AMD EPYC).", "r²SCAN+SOC single point with band energies (24 atoms, 36 k-points, with a search for the band edges over many further k-points): 1.9 min on 16 vCPUs (AMD EPYC).", "Together these used 48 vCPU-minutes.", "Of these, the runs added for a study of the band edges with spin–orbit coupling (methods run: r²SCAN+SOC) used 30 vCPU-minutes.", "A calculation may also rest on runs that weren't added for it."]}}